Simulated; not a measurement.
{"series": "Core levels after adsorption of imidazole on amorphous SiO₂", "what_changes": "how the surface is ended", "about": "These values are gathered from the members' own records, and the series may have further members that aren't given here. A pair of members is compared in the methods that have both. The methods disagree on it if two put it in opposite orders, each by more than any stated margin, and it's otherwise too close to tell if one is within that margin. Signs are counted likewise. A percentage is null where the mean size is within the margin. Agreement between methods doesn't show that they're right.", "quantities": [{"quantity": "N 1s binding energy from the clean face's vacuum level, in eV", "methods_and_checks": ["Plane-wave PAW DFT in VASP 6.6.1, as the difference of total energies with and without a core hole, corrected on a surface for the hole's periodic images. Each functional takes the same structure, which r²SCAN+rVV10 in our DFT code relaxed, mostly from a learned potential's proposal. Each element's binding energies are tied to one measured line, so the functionals' agreement on their size shows little, and it's their changes between members that test them. The runs have a frozen core, and on our test molecules r²SCAN's 2p shifts of Al, Si, P and S were on average 6 to 7% larger than all-electron PySCF's, by up to 0.6 eV, and some metals' were off by as large a share or more. A small shift whose initial- and final-state parts nearly cancel can be off by a larger one. A member with unlike atoms of an element gives the sort that its note names. Unless the quantity names an element, that atom can be of another element from one member to the next, as the one that binds comes first. Outside metals each face has its own zero, its vacuum level, so a change of binding energy between faces includes that of their potentials, and spectra wouldn't show it as it stands. Members can differ in their site and coverage, and their own records have the known errors."], "members": [{"member": "amorphous SiO₂ with 4.1 Si–CH₃ per nm²", "note": "1s of N in imidazole (which has no bond to the surface), bonded to H and 2 C; its sort is unchecked against measurements", "r²SCAN": 405.11, "HSE06": 405.12, "PBEsol": 405.1}, {"member": "amorphous SiO₂ with 4.1 F per nm²", "note": "1s of N in imidazole, bonded to 2 C, and to Si of the surface; its sort is unchecked against measurements", "r²SCAN": 406.7, "HSE06": 406.78, "PBEsol": 406.72}, {"member": "amorphous SiO₂ with 4.1 OH per nm²", "note": "1s of N in imidazole (which has no bond to the surface), bonded to H and 2 C; its sort is unchecked against measurements", "r²SCAN": 406.49, "HSE06": 406.51, "PBEsol": 406.48}, {"member": "dried amorphous SiO₂, with strained, exposed Si and 1.4 free OH per nm²", "note": "1s of N in imidazole, bonded to 2 C, and to Si of the surface; its sort is unchecked against measurements", "r²SCAN": 407.02, "HSE06": 407.1, "PBEsol": 407.07}]}, {"quantity": "shift from free imidazole's N bonded to H and 2 C, in eV", "methods_and_checks": ["Plane-wave PAW DFT in VASP 6.6.1, as the difference of total energies with and without a core hole, corrected on a surface for the hole's periodic images. Each functional takes the same structure, which r²SCAN+rVV10 in our DFT code relaxed, mostly from a learned potential's proposal. Each element's binding energies are tied to one measured line, so the functionals' agreement on their size shows little, and it's their changes between members that test them. The runs have a frozen core, and on our test molecules r²SCAN's 2p shifts of Al, Si, P and S were on average 6 to 7% larger than all-electron PySCF's, by up to 0.6 eV, and some metals' were off by as large a share or more. A small shift whose initial- and final-state parts nearly cancel can be off by a larger one. A member with unlike atoms of an element gives the sort that its note names. Unless the quantity names an element, that atom can be of another element from one member to the next, as the one that binds comes first. Outside metals each face has its own zero, its vacuum level, so a change of binding energy between faces includes that of their potentials, and spectra wouldn't show it as it stands. Members can differ in their site and coverage, and their own records have the known errors."], "members": [{"member": "amorphous SiO₂ with 4.1 Si–CH₃ per nm²", "note": "1s of N in imidazole (which has no bond to the surface), bonded to H and 2 C; counted from free imidazole's N bonded to H and 2 C; its sort is unchecked against measurements", "r²SCAN": -1.63, "HSE06": -1.64, "PBEsol": -1.7}, {"member": "amorphous SiO₂ with 4.1 F per nm²", "note": "1s of N in imidazole, bonded to H and 2 C; counted from free imidazole's N bonded to H and 2 C; its sort is unchecked against measurements", "r²SCAN": 1.09, "HSE06": 1.12, "PBEsol": 0.96}, {"member": "amorphous SiO₂ with 4.1 OH per nm²", "note": "1s of N in imidazole (which has no bond to the surface), bonded to H and 2 C; counted from free imidazole's N bonded to H and 2 C; its sort is unchecked against measurements", "r²SCAN": -0.25, "HSE06": -0.25, "PBEsol": -0.32}, {"member": "dried amorphous SiO₂, with strained, exposed Si and 1.4 free OH per nm²", "note": "1s of N in imidazole, bonded to H and 2 C; counted from free imidazole's N bonded to H and 2 C; its sort is unchecked against measurements", "r²SCAN": 1.8, "HSE06": 1.82, "PBEsol": 1.71}], "agreement": {"margin": 0.1, "all methods": {"on_each_member's_sign": {"agree": 4, "disagree": 0}, "on_each_pair's_order": {"agree": 6, "disagree": 0}}, "HSE06 against r²SCAN": {"on_each_member's_sign": {"agree": 4, "disagree": 0}, "on_each_pair's_order": {"agree": 6, "disagree": 0}, "mean_difference": 0.01, "mean_absolute_difference_as_percent_of_the_mean_size": 1.3, "mean_absolute_difference_in_changes_between_members_as_percent_of_their_mean_size": 1.2}, "PBEsol against r²SCAN": {"on_each_member's_sign": {"agree": 4, "disagree": 0}, "on_each_pair's_order": {"agree": 6, "disagree": 0}, "mean_difference": -0.09, "mean_absolute_difference_as_percent_of_the_mean_size": 7.5, "mean_absolute_difference_in_changes_between_members_as_percent_of_their_mean_size": 1.7}}}, {"quantity": "C 1s binding energy from the clean face's vacuum level, in eV", "methods_and_checks": ["Plane-wave PAW DFT in VASP 6.6.1, as the difference of total energies with and without a core hole, corrected on a surface for the hole's periodic images. Each functional takes the same structure, which r²SCAN+rVV10 in our DFT code relaxed, mostly from a learned potential's proposal. Each element's binding energies are tied to one measured line, so the functionals' agreement on their size shows little, and it's their changes between members that test them. The runs have a frozen core, and on our test molecules r²SCAN's 2p shifts of Al, Si, P and S were on average 6 to 7% larger than all-electron PySCF's, by up to 0.6 eV, and some metals' were off by as large a share or more. A small shift whose initial- and final-state parts nearly cancel can be off by a larger one. A member with unlike atoms of an element gives the sort that its note names. Unless the quantity names an element, that atom can be of another element from one member to the next, as the one that binds comes first. Outside metals each face has its own zero, its vacuum level, so a change of binding energy between faces includes that of their potentials, and spectra wouldn't show it as it stands. Members can differ in their site and coverage, and their own records have the known errors."], "members": [{"member": "amorphous SiO₂ with 4.1 Si–CH₃ per nm²", "note": "1s of C in imidazole (which has no bond to the surface), bonded to H and 2 N; its sort is unchecked against measurements", "r²SCAN": 290.53, "HSE06": 290.59, "PBEsol": 290.5}, {"member": "amorphous SiO₂ with 4.1 F per nm²", "note": "1s of C in imidazole, bonded to H and 2 N; its sort is unchecked against measurements", "r²SCAN": 293.35, "HSE06": 293.48, "PBEsol": 293.26}, {"member": "amorphous SiO₂ with 4.1 OH per nm²", "note": "1s of C in imidazole (which has no bond to the surface), bonded to H and 2 N; its sort is unchecked against measurements", "r²SCAN": 291.83, "HSE06": 291.91, "PBEsol": 291.79}, {"member": "dried amorphous SiO₂, with strained, exposed Si and 1.4 free OH per nm²", "note": "1s of C in imidazole, bonded to H, C and N; its sort is unchecked against measurements", "r²SCAN": 292.65, "HSE06": 292.73, "PBEsol": 292.65}]}, {"quantity": "shift from free imidazole's C bonded to H and 2 N, in eV", "methods_and_checks": ["Plane-wave PAW DFT in VASP 6.6.1, as the difference of total energies with and without a core hole, corrected on a surface for the hole's periodic images. Each functional takes the same structure, which r²SCAN+rVV10 in our DFT code relaxed, mostly from a learned potential's proposal. Each element's binding energies are tied to one measured line, so the functionals' agreement on their size shows little, and it's their changes between members that test them. The runs have a frozen core, and on our test molecules r²SCAN's 2p shifts of Al, Si, P and S were on average 6 to 7% larger than all-electron PySCF's, by up to 0.6 eV, and some metals' were off by as large a share or more. A small shift whose initial- and final-state parts nearly cancel can be off by a larger one. A member with unlike atoms of an element gives the sort that its note names. Unless the quantity names an element, that atom can be of another element from one member to the next, as the one that binds comes first. Outside metals each face has its own zero, its vacuum level, so a change of binding energy between faces includes that of their potentials, and spectra wouldn't show it as it stands. Members can differ in their site and coverage, and their own records have the known errors."], "members": [{"member": "amorphous SiO₂ with 4.1 Si–CH₃ per nm²", "note": "1s of C in imidazole (which has no bond to the surface), bonded to H and 2 N; counted from free imidazole's C bonded to H and 2 N; its sort is unchecked against measurements", "r²SCAN": -1.39, "HSE06": -1.41, "PBEsol": -1.45}, {"member": "amorphous SiO₂ with 4.1 F per nm²", "note": "1s of C in imidazole, bonded to H and 2 N; counted from free imidazole's C bonded to H and 2 N; its sort is unchecked against measurements", "r²SCAN": 1.43, "HSE06": 1.48, "PBEsol": 1.31}, {"member": "amorphous SiO₂ with 4.1 OH per nm²", "note": "1s of C in imidazole (which has no bond to the surface), bonded to H and 2 N; counted from free imidazole's C bonded to H and 2 N; its sort is unchecked against measurements", "r²SCAN": -0.09, "HSE06": -0.09, "PBEsol": -0.16}, {"member": "dried amorphous SiO₂, with strained, exposed Si and 1.4 free OH per nm²", "note": "1s of C in imidazole, bonded to H and 2 N; counted from free imidazole's C bonded to H and 2 N; its sort is unchecked against measurements", "r²SCAN": 1.84, "HSE06": 1.91, "PBEsol": 1.73}], "agreement": {"margin": 0.1, "all methods": {"on_each_member's_sign": {"agree": 3, "disagree": 0, "too_close_to_tell": 1}, "on_each_pair's_order": {"agree": 6, "disagree": 0}}, "HSE06 against r²SCAN": {"on_each_member's_sign": {"agree": 3, "disagree": 0, "too_close_to_tell": 1}, "on_each_pair's_order": {"agree": 6, "disagree": 0}, "mean_difference": 0.025, "mean_absolute_difference_as_percent_of_the_mean_size": 2.9, "mean_absolute_difference_in_changes_between_members_as_percent_of_their_mean_size": 2.9}, "PBEsol against r²SCAN": {"on_each_member's_sign": {"agree": 3, "disagree": 0, "too_close_to_tell": 1}, "on_each_pair's_order": {"agree": 6, "disagree": 0}, "mean_difference": -0.09, "mean_absolute_difference_as_percent_of_the_mean_size": 7.6, "mean_absolute_difference_in_changes_between_members_as_percent_of_their_mean_size": 2.0}}}, {"quantity": "shift from free imidazole's N bonded to 2 C, in eV", "methods_and_checks": ["Plane-wave PAW DFT in VASP 6.6.1, as the difference of total energies with and without a core hole, corrected on a surface for the hole's periodic images. Each functional takes the same structure, which r²SCAN+rVV10 in our DFT code relaxed, mostly from a learned potential's proposal. Each element's binding energies are tied to one measured line, so the functionals' agreement on their size shows little, and it's their changes between members that test them. The runs have a frozen core, and on our test molecules r²SCAN's 2p shifts of Al, Si, P and S were on average 6 to 7% larger than all-electron PySCF's, by up to 0.6 eV, and some metals' were off by as large a share or more. A small shift whose initial- and final-state parts nearly cancel can be off by a larger one. A member with unlike atoms of an element gives the sort that its note names. Unless the quantity names an element, that atom can be of another element from one member to the next, as the one that binds comes first. Outside metals each face has its own zero, its vacuum level, so a change of binding energy between faces includes that of their potentials, and spectra wouldn't show it as it stands. Members can differ in their site and coverage, and their own records have the known errors."], "members": [{"member": "amorphous SiO₂ with 4.1 Si–CH₃ per nm²", "note": "1s of N in imidazole (which has no bond to the surface), bonded to 2 C; counted from free imidazole's N bonded to 2 C; its sort is unchecked against measurements", "r²SCAN": -1.3, "HSE06": -1.31, "PBEsol": -1.36}, {"member": "amorphous SiO₂ with 4.1 F per nm²", "note": "1s of N in imidazole, bonded to 2 C, and to Si of the surface; counted from free imidazole's N bonded to 2 C; its sort is unchecked against measurements", "r²SCAN": 2.37, "HSE06": 2.39, "PBEsol": 2.28}, {"member": "amorphous SiO₂ with 4.1 OH per nm²", "note": "1s of N in imidazole (which has no bond to the surface), bonded to 2 C; counted from free imidazole's N bonded to 2 C; its sort is unchecked against measurements", "r²SCAN": 0.29, "HSE06": 0.27, "PBEsol": 0.24}, {"member": "dried amorphous SiO₂, with strained, exposed Si and 1.4 free OH per nm²", "note": "1s of N in imidazole, bonded to 2 C, and to Si of the surface; counted from free imidazole's N bonded to 2 C; its sort is unchecked against measurements", "r²SCAN": 2.69, "HSE06": 2.72, "PBEsol": 2.62}], "agreement": {"margin": 0.1, "all methods": {"on_each_member's_sign": {"agree": 4, "disagree": 0}, "on_each_pair's_order": {"agree": 6, "disagree": 0}}, "HSE06 against r²SCAN": {"on_each_member's_sign": {"agree": 4, "disagree": 0}, "on_each_pair's_order": {"agree": 6, "disagree": 0}, "mean_difference": 0.005, "mean_absolute_difference_as_percent_of_the_mean_size": 1.2, "mean_absolute_difference_in_changes_between_members_as_percent_of_their_mean_size": 1.3}, "PBEsol against r²SCAN": {"on_each_member's_sign": {"agree": 4, "disagree": 0}, "on_each_pair's_order": {"agree": 6, "disagree": 0}, "mean_difference": -0.0675, "mean_absolute_difference_as_percent_of_the_mean_size": 4.1, "mean_absolute_difference_in_changes_between_members_as_percent_of_their_mean_size": 0.9}}}, {"quantity": "shift from free imidazole's C bonded to H, C and N, in eV", "methods_and_checks": ["Plane-wave PAW DFT in VASP 6.6.1, as the difference of total energies with and without a core hole, corrected on a surface for the hole's periodic images. Each functional takes the same structure, which r²SCAN+rVV10 in our DFT code relaxed, mostly from a learned potential's proposal. Each element's binding energies are tied to one measured line, so the functionals' agreement on their size shows little, and it's their changes between members that test them. The runs have a frozen core, and on our test molecules r²SCAN's 2p shifts of Al, Si, P and S were on average 6 to 7% larger than all-electron PySCF's, by up to 0.6 eV, and some metals' were off by as large a share or more. A small shift whose initial- and final-state parts nearly cancel can be off by a larger one. A member with unlike atoms of an element gives the sort that its note names. Unless the quantity names an element, that atom can be of another element from one member to the next, as the one that binds comes first. Outside metals each face has its own zero, its vacuum level, so a change of binding energy between faces includes that of their potentials, and spectra wouldn't show it as it stands. Members can differ in their site and coverage, and their own records have the known errors."], "members": [{"member": "amorphous SiO₂ with 4.1 Si–CH₃ per nm²", "note": "1s of C in imidazole (which has no bond to the surface), bonded to H, C and N; the mean of 1 at -1.28 and 1 at -1.41 in r²SCAN; counted from free imidazole's C bonded to H, C and N (the one at 290.84 eV in r²SCAN, 1.37 and 1.37 Å from its heavy neighbours) and free imidazole's C bonded to H, C and N (the one at 291.27 eV in r²SCAN, 1.37 and 1.37 Å from its heavy neighbours); its sort is unchecked against measurements", "r²SCAN": -1.35, "HSE06": -1.37, "PBEsol": -1.41}, {"member": "amorphous SiO₂ with 4.1 F per nm²", "note": "1s of C in imidazole, bonded to H, C and N; counted from free imidazole's C bonded to H, C and N (the one at 290.84 eV in r²SCAN, 1.37 and 1.37 Å from its heavy neighbours); its sort is unchecked against measurements. Of its like atoms that share a line, only the one with the hole gives the shift. They differ in the gas, so a step to another member can include a change of atom.", "r²SCAN": 1.34, "HSE06": 1.35, "PBEsol": 1.23}, {"member": "amorphous SiO₂ with 4.1 OH per nm²", "note": "1s of C in imidazole (which has no bond to the surface), bonded to H, C and N; counted from free imidazole's C bonded to H, C and N (the one at 290.84 eV in r²SCAN, 1.37 and 1.37 Å from its heavy neighbours); its sort is unchecked against measurements. Of its like atoms that share a line, only the one with the hole gives the shift. They differ in the gas, so a step to another member can include a change of atom.", "r²SCAN": -0.06, "HSE06": -0.08, "PBEsol": -0.12}, {"member": "dried amorphous SiO₂, with strained, exposed Si and 1.4 free OH per nm²", "note": "1s of C in imidazole, bonded to H, C and N; counted from free imidazole's C bonded to H, C and N (the one at 290.84 eV in r²SCAN, 1.37 and 1.37 Å from its heavy neighbours); its sort is unchecked against measurements. Of its like atoms that share a line, only the one with the hole gives the shift. They differ in the gas, so a step to another member can include a change of atom.", "r²SCAN": 1.81, "HSE06": 1.84, "PBEsol": 1.72}], "agreement": {"margin": 0.1, "all methods": {"on_each_member's_sign": {"agree": 3, "disagree": 0, "too_close_to_tell": 1}, "on_each_pair's_order": {"agree": 6, "disagree": 0}}, "HSE06 against r²SCAN": {"on_each_member's_sign": {"agree": 3, "disagree": 0, "too_close_to_tell": 1}, "on_each_pair's_order": {"agree": 6, "disagree": 0}, "mean_difference": 0.0, "mean_absolute_difference_as_percent_of_the_mean_size": 1.8, "mean_absolute_difference_in_changes_between_members_as_percent_of_their_mean_size": 1.7}, "PBEsol against r²SCAN": {"on_each_member's_sign": {"agree": 3, "disagree": 0, "too_close_to_tell": 1}, "on_each_pair's_order": {"agree": 6, "disagree": 0}, "mean_difference": -0.08, "mean_absolute_difference_as_percent_of_the_mean_size": 7.0, "mean_absolute_difference_in_changes_between_members_as_percent_of_their_mean_size": 1.7}}}, {"quantity": "shift from the substrate's own line, of a surface atom that the species has changed, in eV", "methods_and_checks": ["Plane-wave PAW DFT in VASP 6.6.1, as the difference of total energies with and without a core hole, corrected on a surface for the hole's periodic images. Each functional takes the same structure, which r²SCAN+rVV10 in our DFT code relaxed, mostly from a learned potential's proposal. Each element's binding energies are tied to one measured line, so the functionals' agreement on their size shows little, and it's their changes between members that test them. The runs have a frozen core, and on our test molecules r²SCAN's 2p shifts of Al, Si, P and S were on average 6 to 7% larger than all-electron PySCF's, by up to 0.6 eV, and some metals' were off by as large a share or more. A small shift whose initial- and final-state parts nearly cancel can be off by a larger one. A member with unlike atoms of an element gives the sort that its note names. Unless the quantity names an element, that atom can be of another element from one member to the next, as the one that binds comes first. Outside metals each face has its own zero, its vacuum level, so a change of binding energy between faces includes that of their potentials, and spectra wouldn't show it as it stands. Members can differ in their site and coverage, and their own records have the known errors."], "members": [{"member": "amorphous SiO₂ with 4.1 F per nm²", "note": "2p3/2 of surface Si bonded to 4 O, and to N of the species; its sort is unchecked against measurements", "r²SCAN": -0.29, "HSE06": -0.29, "PBEsol": -0.29}, {"member": "dried amorphous SiO₂, with strained, exposed Si and 1.4 free OH per nm²", "note": "2p3/2 of surface Si bonded to 4 O, and to N of the species; its sort is unchecked against measurements", "r²SCAN": 0.37, "HSE06": 0.4, "PBEsol": 0.36}], "agreement": {"margin": 0.1, "all methods": {"on_each_member's_sign": {"agree": 2, "disagree": 0}, "on_each_pair's_order": {"agree": 1, "disagree": 0}}, "HSE06 against r²SCAN": {"on_each_member's_sign": {"agree": 2, "disagree": 0}, "on_each_pair's_order": {"agree": 1, "disagree": 0}, "mean_difference": 0.015, "mean_absolute_difference_as_percent_of_the_mean_size": 4.5, "mean_absolute_difference_in_changes_between_members_as_percent_of_their_mean_size": 4.5}, "PBEsol against r²SCAN": {"on_each_member's_sign": {"agree": 2, "disagree": 0}, "on_each_pair's_order": {"agree": 1, "disagree": 0}, "mean_difference": -0.005, "mean_absolute_difference_as_percent_of_the_mean_size": 1.5, "mean_absolute_difference_in_changes_between_members_as_percent_of_their_mean_size": 1.5}}}]}